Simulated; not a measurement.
{"material": "Zr₆FeAl₂ on BeTe(110)", "family": "metallic compounds on III–V and II–VI semiconductors", "design": {"semiconductor": "BeTe", "face": "(110)", "contact": "Zr6FeAl2"}, "name": "Zr₆FeAl₂ on BeTe(110)", "semiconductor": "BeTe", "semiconductor_face": "(110)", "contact": "Zr6FeAl2", "contact_structure": "relaxed from COD 8104156", "contact_space_group": "P-62m", "spin": "none, so any magnetic order is left out", "terminating_element": null, "segregated_element": null, "method": "Periodic cells of alternating semiconductor and contact, each with two interfaces and its own orientation of the contact, which takes the strain. The learned potential PET-MAD chose each cell's endings and arrangement. Our DFT code then relaxed all but the semiconductor's middle in r²SCAN (PAW, 480 eV). A barrier joins r²SCAN's Fermi level to the bulk's HSE06 band edges through the electrostatic potential in that middle, with spin–orbit coupling in the valence edge. It and the interface energy are means of the cell's two interfaces. The interface energy is against the bulk semiconductor and the strained contact, whose strain energy is the learned potential's, at the chemical potentials given, which are in the middle of any range that is left free, and against the pure element for any added atoms. That with no reservoir has each cell at the potentials that favour it least, of those that the two crystals allow. A relaxation has settled once its forces are under 0.12 eV/Å and the next step promises under 0.03 eV, or once they are under 0.35 eV/Å and two steps have gained under 0.03 eV.", "check_against_measurements": {"summary": "This method failed its comparison with measurements on such contacts. Against 47 published barriers of cleanly laid contacts on III–V crystals, nearly all pure metals and two on an antimony-covered face, it was 0.30 eV off (root mean square), and 0.19 eV too low on average. The difference between two contacts on one crystal was 0.22 eV off, which is worse than the 0.17 eV of predicting none, though the difference between two semiconductors under one metal did beat that. These compounds, the ordered alloys and interface energies are unchecked. So these values are this method's, and aren't known to be a real contact's.", "properties": {}}, "notes": ["with one cell, the barrier is that of the arrangement found, and another search could give a different one", "every interface is clean and at 0 K; the search lets the outer 3 to 4 Å of each crystal mix, which for a reactive metal can take up most or all of the contact, as that may be only 11 Å thick", "the search is short and can miss the lowest arrangement, and the barriers have no image lowering or band bending", "the k-mesh is shifted to leave out the zone's centre, so states at a band's very edge aren't sampled; a negative barrier means that the Fermi level lies in the band, and its size is rough", "VASP supplied the band edges' small steps from the k-mesh to the true extrema, and the spin–orbit shift", "the comparison with measurements above has no II–VI crystal; in a separate one, electron barriers on ZnS, ZnTe and CdTe were nearly 0.4 eV too low"], "caution": "Some of these results are doubtful; see the notes after them.", "electron_barrier_eV": 1.42, "hole_barrier_eV": 0.99, "hse06_band_gap_eV": 2.41, "interface_energy_J_per_m2": 0.22, "interface_energy_with_no_reservoir_J_per_m2": 0.58, "values_are": "means over the cells", "cells_without_a_result": 0, "barrier_standard_error_eV": 0.14, "barrier_standard_error_is": "from the 0.14 eV by which such a contact's cells usually scatter", "chemical_potentials_against_the_elements_eV": {"Be": -0.47, "Te": -0.47, "Zr": -0.14, "Fe": -0.82, "Al": -0.41}, "cells": [{"contact_face": "(11-20)", "contact_strains_percent": [5.8, -6.7], "area_angstrom2": 90.6, "formula": "Al12Be50Fe6Te56Zr41", "electron_barrier_eV": 1.42, "hole_barrier_eV": 0.99, "interface_energy_J_per_m2": 0.22, "rough_electron_barriers_at_the_semiconductors_upper_and_lower_faces_from_the_field_in_its_middle_eV": [1.52, 1.32], "k_mesh": [4, 2, 1], "largest_force_eV_per_angstrom": 0.083, "relaxation_settled": true, "thickest_mixed_layer_angstrom": 0.0, "contact_atoms": 59, "contact_atoms_over_3.6_angstrom_from_the_semiconductors": 37, "structure_from_the_learned_potential": {"lattice_angstrom": [[4.002, 5.66, 0.0], [-12.007, 5.66, 0.0], [3.092, 1.586, 40.487]], "species": ["Zr", "Zr", "Zr", "Zr", "Al", "Al", "Al", "Al", "Fe", "Fe", "Zr", "Zr", "Zr", "Zr", "Zr", "Zr", "Zr", "Be", "Zr", "Be", "Te", "Te", "Te", "Te", "Te", "Te", "Te", "Te", "Be", "Be", "Be", "Be", "Be", "Be", "Be", "Be", "Te", "Te", "Te", "Te", "Te", "Te", "Te", "Te", "Be", "Be", "Be", "Be", "Te", "Te", "Te", "Te", "Be", "Be", "Be", "Be", "Te", "Te", "Te", "Te", "Be", "Be", "Be", "Be", "Te", "Te", "Te", "Te", "Be", "Be", "Be", "Be", "Te", "Te", "Te", "Te", "Be", "Be", "Be", "Be", "Te", "Te", "Te", "Te", "Be", "Be", "Be", "Be", "Te", "Te", "Te", "Te", "Be", "Be", "Be", "Be", "Te", "Te", "Te", "Te", "Be", "Be", "Be", "Be", "Be", "Be", "Te", "Be", "Te", "Te", "Be", "Te", "Be", "Be", "Be", "Te", "Te", "Be", "Te", "Te", "Te", "Te", "Te", "Te", "Zr", "Zr", "Zr", "Zr", "Zr", "Zr", "Zr", "Zr", "Zr", "Al", "Al", "Fe", "Fe", "Al", "Al", "Zr", "Zr", "Zr", "Zr", "Zr", "Zr", "Zr", "Zr", "Zr", "Zr", "Zr", "Zr", "Al", "Al", "Al", "Al", "Fe", "Fe", "Zr", "Zr", "Zr", "Zr", "Zr", "Zr", "Zr", "Zr"], "cartesian_positions_angstrom": [[-10.646, 6.819, -16.244], [-0.974, 3.47, -16.087], [-8.732, 9.745, -16.165], [0.914, 6.226, -16.029], [-8.158, 5.469, -15.598], [-3.404, 4.845, -15.408], [-6.645, 7.825, -15.448], [-1.079, 8.329, -15.13], [-0.908, 1.156, -14.872], [1.235, 3.074, -14.781], [-3.9, 8.198, -14.46], [-5.808, 5.455, -14.022], [-6.38, 10.284, -14.087], [-8.753, 7.503, -13.614], [-2.622, 2.581, -13.49], [-1.61, 5.969, -13.605], [1.939, 4.95, -13.422], [-5.587, 2.804, -12.69], [0.365, 1.529, -12.768], [-5.93, 8.038, -12.356], [-8.046, 4.665, -12.253], [-4.038, 4.59, -11.924], [-0.324, 4.167, -11.789], [-7.867, 9.748, -11.706], [-1.975, 7.203, -10.177], [-2.052, 1.336, -10.174], [-5.963, 7.117, -10.009], [-10.011, 7.067, -10.05], [-7.993, 5.68, -9.951], [-3.951, 5.782, -9.834], [-0.093, 5.666, -9.871], [-8.004, 11.335, -9.782], [-2.004, 2.781, -8.051], [-1.977, 8.515, -8.032], [-10.03, 8.478, -8.009], [-5.993, 8.504, -7.985], [-7.99, 4.243, -8.015], [-3.966, 4.238, -7.986], [-0.025, 4.211, -7.965], [-8.019, 9.864, -7.916], [-6.004, 7.075, -6.004], [-2.001, 7.075, -6.004], [-10.006, 7.075, -6.004], [-2.001, 1.415, -6.004], [-8.005, 5.66, -6.004], [-4.002, 5.66, -6.004], [0.0, 0.0, -6.004], [0.0, 5.66, -6.004], [-8.005, 4.245, -4.002], [-4.002, 4.245, -4.002], [-8.005, 9.905, -4.002], [0.0, 4.245, -4.002], [-6.004, 8.49, -4.002], [-6.004, 2.83, -4.002], [2.001, 2.83, -4.002], [-2.001, 2.83, -4.002], [-6.004, 7.075, -2.001], [-2.001, 7.075, -2.001], [-10.006, 7.075, -2.001], [-2.001, 1.415, -2.001], [-8.005, 5.66, -2.001], [-4.002, 5.66, -2.001], [0.0, 0.0, -2.001], [0.0, 5.66, -2.001], [-8.005, 4.245, 0.0], [-4.002, 4.245, 0.0], [-8.005, 9.905, 0.0], [0.0, 4.245, 0.0], [-6.004, 8.49, 0.0], [-6.004, 2.83, 0.0], [2.001, 2.83, 0.0], [-2.001, 2.83, 0.0], [-6.004, 7.075, 2.001], [-2.001, 7.075, 2.001], [-10.006, 7.075, 2.001], [-2.001, 1.415, 2.001], [-8.005, 5.66, 2.001], [-4.002, 5.66, 2.001], [0.0, 0.0, 2.001], [0.0, 5.66, 2.001], [-8.005, 4.245, 4.002], [-4.002, 4.245, 4.002], [-8.005, 9.905, 4.002], [0.0, 4.245, 4.002], [-6.004, 8.49, 4.002], [-6.004, 2.83, 4.002], [2.001, 2.83, 4.002], [-2.001, 2.83, 4.002], [-6.004, 7.075, 6.004], [-2.001, 7.075, 6.004], [-10.006, 7.075, 6.004], [-2.001, 1.415, 6.004], [-8.005, 5.66, 6.004], [-4.002, 5.66, 6.004], [0.0, 0.0, 6.004], [0.0, 5.66, 6.004], [-7.995, 9.919, 7.989], [0.006, 4.232, 8.002], [-3.997, 4.247, 8.032], [-8.032, 4.234, 8.04], [-2.013, 8.51, 7.972], [-6.025, 8.47, 7.988], [-2.006, 2.83, 7.996], [-9.977, 8.49, 8.005], [-7.996, 11.359, 9.962], [-0.026, 5.678, 9.957], [-6.018, 6.986, 9.965], [-3.982, 5.67, 10.033], [-2.0, 7.087, 9.949], [-2.029, 1.419, 10.001], [-8.045, 5.633, 10.054], [-9.986, 7.105, 10.057], [2.068, 3.151, 11.787], [-6.15, 8.461, 11.836], [-1.953, 8.562, 11.843], [-7.916, 10.058, 11.952], [-0.063, 4.296, 11.99], [-1.983, 2.78, 12.022], [-8.067, 4.105, 12.159], [-3.966, 4.337, 12.193], [-6.798, 7.117, 13.764], [-1.63, 1.129, 13.96], [-1.785, 7.352, 13.94], [-10.066, 8.441, 14.567], [-6.118, 4.518, 14.769], [-0.385, 4.988, 14.939], [-3.479, 5.349, 15.138], [-4.452, 8.244, 14.975], [-3.448, 2.486, 15.58], [-9.443, 5.628, 15.845], [2.223, 5.067, 16.423], [-7.48, 8.614, 16.229], [-0.097, 2.105, 16.44], [-1.925, 4.169, 17.315], [-5.443, 6.52, 17.093], [-9.627, 7.739, 17.295], [-7.393, 11.054, 17.356], [-0.118, 6.33, 17.491], [-7.411, 4.029, 17.211], [-2.776, 6.922, 17.99], [-4.652, 3.853, 18.043], [-1.817, 1.536, 18.854], [0.31, 4.089, 19.141], [-5.741, 9.22, 18.765], [-7.89, 6.508, 18.623], [-8.737, 9.576, 19.123], [-10.801, 6.79, 19.342], [-5.036, 6.329, 20.17], [-6.982, 3.625, 20.15], [-0.533, 7.186, 20.348], [-2.541, 4.359, 20.326], [1.724, 5.553, 21.297], [-0.58, 2.276, 21.378], [-7.248, 7.996, 21.149], [-8.969, 5.579, 21.242], [-4.825, 4.005, 21.371], [-2.842, 6.899, 21.232], [-7.662, 10.83, 22.111], [-9.898, 8.35, 22.118], [-6.68, 5.58, 22.962], [-4.791, 8.575, 22.483], [-2.783, 2.345, 23.145], [-0.63, 4.886, 22.707], [-1.765, 8.149, 23.248], [-3.631, 5.383, 23.194]]}, "structure_relaxed_in_r2scan": {"lattice_angstrom": [[4.002, 5.66, 0.0], [-12.007, 5.66, 0.0], [3.04, 1.508, 40.5]], "species": ["Zr", "Zr", "Zr", "Zr", "Al", "Al", "Al", "Al", "Fe", "Fe", "Zr", "Zr", "Zr", "Zr", "Zr", "Zr", "Zr", "Be", "Zr", "Be", "Te", "Te", "Te", "Te", "Te", "Te", "Te", "Te", "Be", "Be", "Be", "Be", "Be", "Be", "Be", "Be", "Te", "Te", "Te", "Te", "Te", "Te", "Te", "Te", "Be", "Be", "Be", "Be", "Te", "Te", "Te", "Te", "Be", "Be", "Be", "Be", "Te", "Te", "Te", "Te", "Be", "Be", "Be", "Be", "Te", "Te", "Te", "Te", "Be", "Be", "Be", "Be", "Te", "Te", "Te", "Te", "Be", "Be", "Be", "Be", "Te", "Te", "Te", "Te", "Be", "Be", "Be", "Be", "Te", "Te", "Te", "Te", "Be", "Be", "Be", "Be", "Te", "Te", "Te", "Te", "Be", "Be", "Be", "Be", "Be", "Be", "Te", "Be", "Te", "Te", "Be", "Te", "Be", "Be", "Be", "Te", "Te", "Be", "Te", "Te", "Te", "Te", "Te", "Te", "Zr", "Zr", "Zr", "Zr", "Zr", "Zr", "Zr", "Zr", "Zr", "Al", "Al", "Fe", "Fe", "Al", "Al", "Zr", "Zr", "Zr", "Zr", "Zr", "Zr", "Zr", "Zr", "Zr", "Zr", "Zr", "Zr", "Al", "Al", "Al", "Al", "Fe", "Fe", "Zr", "Zr", "Zr", "Zr", "Zr", "Zr", "Zr", "Zr"], "cartesian_positions_angstrom": [[-10.638, 6.849, -16.174], [-0.925, 3.454, -16.078], [-8.679, 9.81, -16.11], [0.908, 6.191, -16.042], [-8.108, 5.622, -15.551], [-3.427, 4.648, -15.493], [-6.638, 7.831, -15.317], [-1.038, 8.258, -15.135], [-0.94, 1.163, -14.908], [1.347, 3.152, -14.762], [-3.85, 8.163, -14.522], [-5.694, 5.432, -14.039], [-6.281, 10.31, -14.04], [-8.781, 7.544, -13.512], [-2.63, 2.539, -13.471], [-1.676, 5.861, -13.725], [1.861, 5.004, -13.374], [-5.708, 2.776, -12.701], [0.348, 1.54, -12.815], [-5.758, 7.866, -12.484], [-7.973, 4.653, -12.26], [-4.042, 4.524, -11.899], [-0.378, 4.17, -11.786], [-7.866, 9.838, -11.734], [-1.992, 7.191, -10.113], [-2.061, 1.325, -10.164], [-5.97, 7.117, -10.03], [-10.002, 7.081, -10.07], [-7.981, 5.689, -9.95], [-3.966, 5.773, -9.837], [-0.106, 5.658, -9.875], [-8.002, 11.352, -9.814], [-2.012, 2.784, -8.059], [-1.985, 8.503, -8.025], [-10.021, 8.48, -8.024], [-5.994, 8.51, -8.002], [-7.99, 4.248, -8.007], [-3.978, 4.239, -7.975], [-0.023, 4.208, -7.959], [-8.013, 9.883, -7.931], [-6.004, 7.075, -6.004], [-2.001, 7.075, -6.004], [-10.006, 7.075, -6.004], [-2.001, 1.415, -6.004], [-8.005, 5.66, -6.004], [-4.002, 5.66, -6.004], [0.0, 0.0, -6.004], [0.0, 5.66, -6.004], [-8.005, 4.245, -4.002], [-4.002, 4.245, -4.002], [-8.005, 9.905, -4.002], [0.0, 4.245, -4.002], [-6.004, 8.49, -4.002], [-6.004, 2.83, -4.002], [2.001, 2.83, -4.002], [-2.001, 2.83, -4.002], [-6.004, 7.075, -2.001], [-2.001, 7.075, -2.001], [-10.006, 7.075, -2.001], [-2.001, 1.415, -2.001], [-8.005, 5.66, -2.001], [-4.002, 5.66, -2.001], [0.0, 0.0, -2.001], [0.0, 5.66, -2.001], [-8.005, 4.245, 0.0], [-4.002, 4.245, 0.0], [-8.005, 9.905, 0.0], [0.0, 4.245, 0.0], [-6.004, 8.49, 0.0], [-6.004, 2.83, 0.0], [2.001, 2.83, 0.0], [-2.001, 2.83, 0.0], [-6.004, 7.075, 2.001], [-2.001, 7.075, 2.001], [-10.006, 7.075, 2.001], [-2.001, 1.415, 2.001], [-8.005, 5.66, 2.001], [-4.002, 5.66, 2.001], [0.0, 0.0, 2.001], [0.0, 5.66, 2.001], [-8.005, 4.245, 4.002], [-4.002, 4.245, 4.002], [-8.005, 9.905, 4.002], [0.0, 4.245, 4.002], [-6.004, 8.49, 4.002], [-6.004, 2.83, 4.002], [2.001, 2.83, 4.002], [-2.001, 2.83, 4.002], [-6.004, 7.075, 6.004], [-2.001, 7.075, 6.004], [-10.006, 7.075, 6.004], [-2.001, 1.415, 6.004], [-8.005, 5.66, 6.004], [-4.002, 5.66, 6.004], [0.0, 0.0, 6.004], [0.0, 5.66, 6.004], [-7.995, 9.908, 7.978], [-0.011, 4.228, 7.995], [-4.005, 4.257, 8.035], [-8.017, 4.252, 8.028], [-2.011, 8.508, 7.987], [-6.003, 8.481, 7.994], [-2.025, 2.829, 7.996], [-9.993, 8.494, 8.009], [-8.002, 11.336, 9.961], [-0.045, 5.657, 9.97], [-5.995, 7.034, 9.969], [-3.982, 5.666, 10.07], [-2.002, 7.094, 9.971], [-2.042, 1.383, 9.966], [-8.008, 5.654, 10.067], [-9.995, 7.093, 10.033], [2.057, 3.1, 11.794], [-6.069, 8.556, 11.824], [-1.997, 8.601, 11.857], [-7.947, 10.039, 11.953], [-0.095, 4.22, 11.971], [-2.036, 2.738, 11.969], [-8.031, 4.245, 12.115], [-3.962, 4.295, 12.184], [-6.481, 7.232, 13.835], [-1.827, 1.09, 13.961], [-1.972, 7.398, 13.98], [-10.024, 8.25, 14.621], [-6.23, 4.569, 14.939], [-0.453, 4.961, 14.884], [-3.53, 5.307, 15.25], [-4.431, 8.236, 15.505], [-3.649, 2.423, 15.64], [-9.539, 5.488, 16.259], [2.076, 4.958, 16.4], [-7.491, 8.521, 16.384], [-0.224, 1.998, 16.384], [-1.988, 4.06, 17.361], [-5.496, 6.352, 17.323], [-9.76, 7.83, 17.399], [-7.742, 11.019, 17.373], [-0.256, 6.159, 17.523], [-7.352, 4.122, 17.52], [-2.851, 6.876, 18.26], [-4.705, 3.687, 18.206], [-1.909, 1.462, 18.821], [0.279, 3.899, 19.188], [-5.695, 8.99, 18.933], [-7.873, 6.556, 18.838], [-8.768, 9.544, 19.199], [-10.84, 6.601, 19.328], [-5.101, 6.149, 20.368], [-6.915, 3.574, 20.376], [-0.567, 7.034, 20.418], [-2.583, 4.19, 20.359], [1.73, 5.502, 21.348], [-0.64, 2.095, 21.392], [-7.276, 7.872, 21.334], [-8.907, 5.58, 21.39], [-4.71, 3.801, 21.727], [-2.872, 6.748, 21.125], [-7.645, 10.71, 22.144], [-9.947, 8.279, 22.145], [-6.652, 5.489, 23.198], [-4.82, 8.59, 22.534], [-2.889, 2.272, 23.184], [-0.698, 4.717, 22.608], [-1.877, 7.965, 23.346], [-3.579, 5.423, 23.331]]}}], "notes_on_the_results": {"notes": ["in cell 1 the two interfaces together are rich in the semiconductor's anions, as the search could choose among a face's endings and add atoms; a real contact with fewer to draw on could have another barrier", "the search could add or remove atoms at the chemical potentials given, as if from a reservoir, and the interface energy includes what that gained; had the two crystals been their only source, with pure elements left over, the same cells would give 0.58 J/m², or less if those elements reacted in turn"]}, "run_times": ["structure search with the learned potential PET-MAD (165 atoms): 916 s on 16 vCPUs (AMD EPYC).", "r²SCAN relaxation in our DFT code (165 atoms): 1,364 s on 16 vCPUs (Intel Xeon).", "r²SCAN single point in our DFT code (165 atoms): 1,097 s on 16 vCPUs (Intel Xeon)."]}